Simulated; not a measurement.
{"formula": "Na3CoO3", "space_group": "P-1", "property": "lattice thermal conductivity", "of": {"temperature_K": 300}, "method": {"name": "the phonons' Boltzmann equation with three-phonon, four-phonon and isotope scattering but none by spins, and wave-like tunnelling between branches, on forces from r²SCAN+U", "program": "The DFT code, phono3py 4.13 and FourPhonon 1.3, with our own scripts for the force constants", "known_error": "In our test of r²SCAN near 300 K on 44 crystals that are bonded in three dimensions, it lay typically 13% above single crystals' measured values and 50% above polycrystals', and one in ten was off by a factor of 2. None of those was a metal or a magnet, or held hydrogen."}, "notes": ["The conductivity is a mean over directions, for the perfect lattice as it is at 0 K, whether or not that survives to this temperature.", "The force constants were fitted to the forces in 70 randomly displaced supercells, with Born charges found by perturbation theory with PBEsol+U, on the crystal as relaxed in that, with a U of 3.32 eV on Co.", "The forces are those of the antiferromagnetic state that was calculated, at 0 K. Heat that the spins carry is left out, and so is their scattering of phonons. That scattering would lower the lattice's part, above all where the spins are disordered. In our test at 300 K, MnF₂, MnO and MnTe, and NiO and Fe₂O₃ with a U, came out at 0.7 to 1.4 times their measured conductivities, but Cr₂O₃ at 3.4 times.", "The strongest bonds set the cubic forces' share, which says little of a loosely held atom.", "The carriers' medians are weighted by the heat that each mode carries, and that of the free path needn't be the product of the other two. These medians follow whichever modes still carry the heat, so more scattering can raise them.", "Branches are counted from the lowest at each wavevector.", "The phonons' mesh has 567 wavevectors, and a listed mode's share of the heat is that of all its equivalent wavevectors together. The modes nearest Γ also stand for the longer waves that the mesh misses, so their shares, and those of the lowest frequencies, depend on the mesh.", "Tunnelling between branches is in the conductivity, and is left out of the shares of the heat and of the medians.", "An element's sites are numbered in the order in which the structure lists them.", "The heat capacity and the diffusivity too are the vibrations' alone.", "Wavevectors q are in the reciprocal axes of the conventional cell.", "The remaining notes are on the crystal's structure and ground state.", "In our tests on oxides, the gap in r²SCAN with a U missed measured ones by 0.5 eV on average, and was about as often too wide as too narrow.", "r²SCAN+U can choose the wrong magnetic order, or give one to a crystal that really has none."], "caution": "The crystal's structure or ground state is in some doubt; see the notes after the results.", "structure": {"cell": {"a": 5.69, "b": 5.878, "c": 6.325, "alpha": 64.38, "beta": 89.37, "gamma": 85.55}, "sites": [["Na", "2i", 0.0632, 0.245, 0.2561], ["Na", "2i", 0.357, 0.7293, 0.0201], ["Na", "2i", 0.4385, 0.7315, 0.5549], ["Co", "2i", 0.1404, 0.3086, 0.6905], ["O", "2i", 0.1945, 0.5758, 0.374], ["O", "2i", 0.2421, 0.0292, 0.6554], ["O", "2i", 0.2534, 0.4069, 0.8999]], "relaxed_in": "r²SCAN+U (U = 2.3 eV on Co)", "starting_structure": "a measured one from the Crystallography Open Database"}, "values": {"conductivity_W_per_m_K": 3.0, "conductivity_by_axis_W_per_m_K": {"a": 2.8, "b": 3.2, "c": 3.0}, "isotopically_pure_conductivity_W_per_m_K": 3.0, "conductivity_in_100_nm_grains_W_per_m_K": 2.4, "conductivity_by_axis_within_one_100_nm_grain_W_per_m_K": {"a": 2.2, "b": 2.6, "c": 2.5}, "frequency_below_which_heat_is_carried_in_100_nm_grains_cm-1": {"50%": 74, "90%": 223}, "percent_of_heat_by_the_lowest_three_branches_in_100_nm_grains": 71, "lattice_thermal_diffusivity_mm2_per_s": 1.2, "isochoric_heat_capacity_MJ_per_m3_K": 2.56, "heat_carriers": {"median_free_path_nm": 15, "median_speed_km_per_s": 2.9, "median_lifetime_ps": 4.5, "percent_of_heat_capacity_that_carries_half_the_heat": 0.9}, "frequency_below_which_heat_is_carried_cm-1": {"50%": 62, "90%": 197}, "percent_of_heat_by_frequency_cm-1": {"0 to 50": 40, "50 to 100": 36, "100 to 150": 9, "150 to 200": 6, "200 to 250": 4, "250 to 300": 2, "over 300": 4}, "percent_of_heat_by_branch": {"1": 22, "2": 32, "3": 23, "4": 2, "5": 1, "6": 1, "7 to 42": 19}, "modes_that_carry_the_most_heat": [{"branch": 2, "at": "q = (1/9, 0, 0)", "equivalent_wavevectors": 2, "frequency_cm-1": 21, "speed_km_per_s": 3.3, "lifetime_ps": 65, "percent_of_heat": 3.6}, {"branch": 3, "at": "q = (1/9, 0, 0)", "equivalent_wavevectors": 2, "frequency_cm-1": 35, "speed_km_per_s": 5.2, "lifetime_ps": 17, "percent_of_heat": 2.4}, {"branch": 3, "at": "q = (0, 1/9, 0)", "equivalent_wavevectors": 2, "frequency_cm-1": 38, "speed_km_per_s": 5.4, "lifetime_ps": 15, "percent_of_heat": 2.3}, {"branch": 2, "at": "q = (0, 0, 1/7)", "equivalent_wavevectors": 2, "frequency_cm-1": 28, "speed_km_per_s": 3.3, "lifetime_ps": 31, "percent_of_heat": 2.1}, {"branch": 3, "at": "q = (0, 1/9, 1/7)", "equivalent_wavevectors": 2, "frequency_cm-1": 47, "speed_km_per_s": 5.6, "lifetime_ps": 8.6, "percent_of_heat": 1.7}, {"branch": 3, "at": "q = (0, 0, 1/7)", "equivalent_wavevectors": 2, "frequency_cm-1": 46, "speed_km_per_s": 5.4, "lifetime_ps": 8.4, "percent_of_heat": 1.5}, {"branch": 2, "at": "q = (0, 1/9, 1/7)", "equivalent_wavevectors": 2, "frequency_cm-1": 26, "speed_km_per_s": 3.2, "lifetime_ps": 24, "percent_of_heat": 1.5}, {"branch": 2, "at": "q = (0, 1/9, 0)", "equivalent_wavevectors": 2, "frequency_cm-1": 22, "speed_km_per_s": 3.2, "lifetime_ps": 22, "percent_of_heat": 1.2}], "heat_capacity_weighted_anharmonic_linewidth_percent_of_frequency": 3.6, "cubic_forces_at_classical_thermal_displacements_percent_of_harmonic": 22, "four_phonon_percent_of_heat_carrying_phonons_scattering": 10, "tunnelling_percent_of_conductivity": 16}, "ground_state": {"method": "r²SCAN+U", "program": "dft", "energy_above_hull_meV_per_atom": 0, "magnetic_order": "antiferromagnetic"}, "notes_on_the_results": {"notes": ["The conductivity would be 10% higher without four-phonon scattering, and unchanged in the relaxation-time approximation.", "Our own correction for the longest sound waves, which phono3py's mesh samples poorly, gives 12% of the conductivity.", "The grains' walls are taken to scatter every phonon. The conductivity in grains includes 0.47 W/(m K) of tunnelling, which was calculated again with the walls' scattering added to the modes' widths. The values by axis within one grain include tunnelling.", "Tunnelling isn't calculated again for the mean values without four-phonon scattering and with one isotope of each element, but is held at 0.47 W/(m K).", "By the fitted force constants, the lowest optical mode at Γ is 114 cm⁻¹, with 75% of its kinetic energy on Na (45% on Na3 and 24% on Na2) and 17% on O; and the lowest mode of the waves that double the cell, at q = (0, 0, 1/2), is 69 cm⁻¹, moving the atoms mostly along b, with 41% of its kinetic energy on Co, 30% on Na (19% on Na3 and 10% on Na1) and 29% on O (11% on O2). A mode can be low because its atoms are heavy, so these shares needn't show which atom is held most loosely.", "A separate calculation of its harmonic spectrum, by frozen waves, found no imaginary mode at its own wavevectors.", "The remaining notes are on the crystal's structure and ground state.", "Learned potentials relaxed some other structures of this formula and put them higher, and DFT didn't calculate them, so one may still be lower."]}, "run_times": {"this_property": ["Drawing of randomly displaced supercells: 2 s on 4 vCPUs (AMD EPYC).", "r²SCAN+U single point, 74 runs (spin-polarised): from 17 s (84 atoms, 2 k-points) to 1.9 min (140 atoms, 6 k-points) on 16 vCPUs, summing to 56 min.", "PBEsol+U single point, 3 runs (28 atoms, spin-polarised): from 9 s (24 k-points) to 23 s (108 k-points) on 16 vCPUs (AMD EPYC), summing to 42 s.", "PBEsol+U search for the lowest filling of the orbitals (28 atoms, 8 k-points, spin-polarised, light settings): 19 s on 4 vCPUs (AMD EPYC).", "PBEsol+U relaxation (28 atoms, 24 k-points, spin-polarised, 5 steps): 19 s on 16 vCPUs (AMD EPYC).", "PBEsol+U single point with band energies, 2 runs (28 atoms, 108 k-points, spin-polarised): 28 s (bands at 52 k-points) and 60 s (bands at 126 k-points) on 16 vCPUs (AMD EPYC).", "PBEsol+U DFPT permittivity and Born charges with their ground state (28 atoms, 40 k-points, further k-points of its own for the field's response, spin-polarised): 95 s on 16 vCPUs (AMD EPYC).", "phono3py and FourPhonon, phonon Boltzmann transport with three-phonon scattering and randomly sampled four-phonon processes, after a fit of force constants to given forces (14 atoms, 567 three-phonon q-points): 9.8 min on 16 vCPUs (AMD EPYC).", "Together these used 19 vCPU-hours."]}}